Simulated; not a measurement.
{"series": "F on Ge's site in different crystals", "what_changes": "the host, in order of its band gap", "about": "These values are gathered from the members' own records, and the series may have further members that aren't given here. A pair of members is compared in the methods that have both. The methods disagree on it if two put it in opposite orders, each by more than any stated margin, and it's otherwise too close to tell if one is within that margin. Signs are counted likewise. A percentage is null where the mean size is within the margin. Agreement between methods doesn't show that they're right.", "quantities": [{"quantity": "the donor level, at which it stops being positive, in eV below the conduction-band bottom", "methods_and_checks": ["Each member is one guest atom in a supercell at one k-point, corrected for the cell's size, and usually by a larger cell in r²SCAN, which in narrow gaps has four. With VASP its structures were searched for in PBEsol and relaxed in r²SCAN, with rVV10 where that is named. The hybrids HSE06 and DD-RSH-CAM, in our DFT code, start mainly from those and from each other's, and r²SCAN's levels are set against HSE06's band edges, so the three aren't independent. Spin–orbit coupling is left out. Where an element has several sites, members may be on different ones. A value that isn't settled is left out, and the members' own records have further doubts. On 104 measured levels r²SCAN was 14% of the gap off on average, which passed our mark. It missed on 3d metals on a site and in Ge. On 105 measured levels HSE06 was 13% of the gap off on average, which passed our mark. It missed on 3d metals on a site, on interstitials and in Ge. On 98 measured levels DD-RSH-CAM was 16% of the gap off on average, which passed our mark. It missed on 3d metals on a site, on interstitials, in Ge, on single acceptors, on interstitial hydrogen and on 3d metals. The tests of the method as it's run here weren't blind: the calculation, and our rules for which values count, were refined after results on those cases had been seen, though nothing was fitted to them. In earlier blind tests against measurement, all three passed our mark on hydrogen and missed it on single donors, and r²SCAN passed it on 3d metals and missed it on single acceptors. A level in the gap is never negative, so the tally of signs says nothing here."], "members": [{"member": "Ge (Fd-3m)", "note": "None is counted, though there may be one, in r²SCAN. It isn't settled in DD-RSH-CAM.", "HSE06": 0.73}, {"member": "GeSi3 (P-4m2)"}, {"member": "GeSi (F-43m)", "r²SCAN": 0.91, "HSE06": 0.91, "DD-RSH-CAM": 0.87}]}, {"quantity": "the acceptor level, at which it turns negative, in eV above the valence-band top", "methods_and_checks": ["Each member is one guest atom in a supercell at one k-point, corrected for the cell's size, and usually by a larger cell in r²SCAN, which in narrow gaps has four. With VASP its structures were searched for in PBEsol and relaxed in r²SCAN, with rVV10 where that is named. The hybrids HSE06 and DD-RSH-CAM, in our DFT code, start mainly from those and from each other's, and r²SCAN's levels are set against HSE06's band edges, so the three aren't independent. Spin–orbit coupling is left out. Where an element has several sites, members may be on different ones. A value that isn't settled is left out, and the members' own records have further doubts. On 104 measured levels r²SCAN was 14% of the gap off on average, which passed our mark. It missed on 3d metals on a site and in Ge. On 105 measured levels HSE06 was 13% of the gap off on average, which passed our mark. It missed on 3d metals on a site, on interstitials and in Ge. On 98 measured levels DD-RSH-CAM was 16% of the gap off on average, which passed our mark. It missed on 3d metals on a site, on interstitials, in Ge, on single acceptors, on interstitial hydrogen and on 3d metals. The tests of the method as it's run here weren't blind: the calculation, and our rules for which values count, were refined after results on those cases had been seen, though nothing was fitted to them. In earlier blind tests against measurement, all three passed our mark on hydrogen and missed it on single donors, and r²SCAN passed it on 3d metals and missed it on single acceptors. A level in the gap is never negative, so the tally of signs says nothing here."], "members": [{"member": "Ge (Fd-3m)", "r²SCAN": 0.4, "HSE06": 0.39, "DD-RSH-CAM": 0.31}, {"member": "GeSi3 (P-4m2)", "r²SCAN": 0.83}, {"member": "GeSi (F-43m)", "HSE06": 0.54, "DD-RSH-CAM": 0.41}]}, {"quantity": "formation energy from the elements at 0 K, with the Fermi level in mid-gap, in eV", "methods_and_checks": ["The guest comes from its element at 0 K, and any atom that it replaces returns to its own, so no compound limits their chemical potentials. The Fermi level is in the middle of HSE06's gap, and each method has its own lowest charge there. The elements have r²SCAN's structures and magnetic orders in each method, but for weak moments and moves worth under 0.05 eV, and any change that r²SCAN found in a larger supercell is added in each. Unless it's noted otherwise, the r²SCAN and rev-vdW-DF2 values are VASP's, shifted by our DFT code's difference from it on single points in r²SCAN. The HSE06 value comes from the same code and supercells as its levels, with no dispersion forces. The rev-vdW-DF2 value comes from single points in VASP on r²SCAN's structures and spins, at each charge within 0.5 eV of the lowest in r²SCAN. HSE06's and rev-vdW-DF2's formation energies haven't been checked against measurements."], "members": [{"member": "Ge (Fd-3m)", "note": "The charge in mid-gap is 0 in r²SCAN, 0 in HSE06, −1 in rev-vdW-DF2.", "r²SCAN": -0.27, "HSE06": 0.08, "rev-vdW-DF2": -1.05}, {"member": "GeSi3 (P-4m2)", "r²SCAN": -0.3, "HSE06": -0.01, "rev-vdW-DF2": -0.57}, {"member": "GeSi (F-43m)", "note": "The charge in mid-gap is 0 in r²SCAN, −1 in HSE06, −1 in rev-vdW-DF2.", "r²SCAN": -0.22, "HSE06": 0.13, "rev-vdW-DF2": -0.8}], "agreement": {"margin": 0.1, "all methods": {"on_each_member's_sign": {"agree": 0, "disagree": 1, "too_close_to_tell": 2}, "on_each_pair's_order": {"agree": 0, "disagree": 1, "too_close_to_tell": 2}}, "HSE06 against r²SCAN": {"on_each_member's_sign": {"agree": 0, "disagree": 1, "too_close_to_tell": 2}, "on_each_pair's_order": {"agree": 0, "disagree": 0, "too_close_to_tell": 3}, "mean_difference": 0.33, "mean_absolute_difference_as_percent_of_the_mean_size": 125.3, "mean_absolute_difference_in_changes_between_members_as_percent_of_their_mean_size": null}, "rev-vdW-DF2 against r²SCAN": {"on_each_member's_sign": {"agree": 3, "disagree": 0}, "on_each_pair's_order": {"agree": 0, "disagree": 0, "too_close_to_tell": 3}, "mean_difference": -0.543, "mean_absolute_difference_as_percent_of_the_mean_size": 206.3, "mean_absolute_difference_in_changes_between_members_as_percent_of_their_mean_size": null}}}]}